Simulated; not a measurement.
{"formula": "Ni4Rh", "space_group": "I4/mmm", "property": "magnetocrystalline anisotropy and orbital moments", "method": {"name": "r²SCAN with spin–orbit coupling, in the projected form, by second variation, summed by tetrahedra", "program": "dft", "known_error": "On 20 ferromagnetic metals in our tests, given their measured structures and orders, it had the measured easy direction for 16 and the anisotropy constant within a factor of two for 10, but another order can reverse its sign. r²SCAN has no unique form for spins that can tilt. On 60 random magnets with small cells, in the DFT code but with smearing, older PAW data and coarser k-meshes, the spin–orbit part in its multicollinear form, which we trust less, differed from the projected form's by a median of 21%, and had the other sign for 6. In the projected form, second variation came within 10% of self-consistent runs for 56 of the 58 of those that had both."}, "notes": ["The anisotropy field is 2K/M, the magnetic hardness is √(K/μ₀M²), and the bound on the energy product is for a coercivity as large as that field.", "The anisotropy is for 0 K, and includes the dipolar energy. We haven't tested the orbital moments against measurements.", "An element's sites are numbered as they come in the structure.", "The remaining notes are on the crystal's structure and ground state.", "r²SCAN can give a metal moments that are too large, or that the real one lacks, and can choose the wrong order."], "caution": "The crystal's structure or ground state is in some doubt; see the notes after the results.", "structure": {"cell": {"a": 2.545, "c": 17.491}, "sites": [["Ni", "4e", 0, 0, 0.2025], ["Ni", "4e", 0, 0, 0.394], ["Rh", "2a", 0, 0, 0]], "relaxed_in": "r²SCAN", "starting_structure": "a calculated one from the Alexandria database"}, "values": {"anisotropy_constant_MJ_per_m3": 1.81, "anisotropy_energy_meV_per_magnetic_atom": 0.13, "easy_axis": "c", "direction_is_clear_of_the_k_point_error": true, "anisotropy_field_T": 5.5, "magnetic_hardness_parameter": 1.82, "bound_on_the_energy_product_kJ_per_m3": 137, "spin_magnetisation_T": 0.83, "orbital_moments_μB": {"spins along c": {"Ni1": 0.06, "Ni2": 0.059, "Rh": 0.06}, "spins along a": {"Ni1": 0.055, "Ni2": 0.05, "Rh": 0.065}}}, "ground_state": {"method": "r²SCAN", "program": "dft", "energy_above_hull_meV_per_atom": 30, "magnetic_order": "ferromagnetic"}, "notes_on_the_results": {"notes": ["Spin–orbit coupling is added to the collinear state by second variation. In r²SCAN the spin moments within atomic spheres are Ni1 0.85, Ni2 0.89, Rh 0.87 μB. The magnetic atoms are taken to be those of Ni1, Ni2 and Rh.", "The easy axis is c. Spins at right angles to it, along a, cost 0.128 meV per magnetic atom more, so K = 1.81 MJ/m³, to within about 0.11 from the k-points and how they are summed.", "In meV per magnetic atom, the energy along a less that along c is made of +0.123 from spin–orbit coupling in second variation with smearing, +0.005 from removing the smearing and +0.000 from the dipolar fields between the atoms (without a sample's shape). Half the change in each element's spin–orbit energy is Ni −0.026, Rh +0.147. That splits what two elements cause together equally between them, and would add up to the first part if second order were exact.", "Orbital moments are means over a site's atoms, projected on orthogonalised (Löwdin) atomic orbitals, in second variation, and positive where parallel to the atom's spin.", "The dipolar part is summed over the spin density of the run without spin–orbit coupling. It leaves out each atom's field on itself, taking an atom to be all the points that lie nearest to it.", "In its projected form, r²SCAN sees the spin density only along the direction that is being tested, so a tilt of the spins away from that direction has no exchange field.", "The finest k-mesh has 5,400 points. The directions' energies are summed on it by tetrahedra, which have no smearing but converge more slowly with the k-mesh. The density, the spin and orbital moments and the elements' shares have a Gaussian smearing of 0.1 eV. The PAW data and the cutoff, of 528 eV, are the defaults of the DFT code.", "The remaining notes are on the crystal's structure and ground state.", "The crystal lies 30 meV per atom above another structure of this formula, one from Alexandria in space group I4/m.", "The ground state leaves out spin–orbit coupling, which is strong on Rh, and can change or remove the moments, and with them the order and any gap."]}, "run_times": {"this_property": ["r²SCAN single point (5 atoms, 675 k-points, spin-polarised): 13 s on 4 vCPUs (Intel Xeon).", "NumPy and SciPy, dipolar sum over the spin density: 2 s on 4 vCPUs (Intel Xeon).", "r²SCAN single point with force-theorem magnetic anisotropy, continued from the converged state (5 atoms, 675 k-points, 5,400-point k-mesh for the non-self-consistent bands, spin-polarised): 89 s on 4 vCPUs (Intel Xeon).", "Together these used 6.9 vCPU-minutes."]}}